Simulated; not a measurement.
{"formula": "Co3Ir", "space_group": "P-6m2", "property": "magnetic ground state among collinear orders", "method": {"name": "r²SCAN", "program": "dft", "known_error": "On metals of V to Ni other than oxides and halides in our tests, it told rightly whether a magnet has a net moment or is an antiferromagnet in 82 of 96, made strong magnets' net moments 14% too large on average, and gave moments to 13 of 22 that have no magnetic order. Its competing phases and elements may have used any of our builds. Put on one zero, their energies agreed within 0.13 meV per atom in nine of ten, but about one magnetic run in fifty ended in another state."}, "notes": ["The moments are spins alone, and a site's is that within a sphere whose radius is about 0.4 of its atom's shortest bond.", "A label such as Co1 counts that element's sites, in the structure's order.", "The values with spin–orbit coupling rest on a further run, with no atom moved and the spins started along c. All the others leave it out.", "Moments that are too large can reverse the polarisation's sign, as they do in iron.", "r²SCAN puts the magnetic metals Cr, Fe and Co too low in energy beside many of their compounds, so one that has been made can seem unstable, most of all where that element is among its competing phases.", "In our tests r²SCAN made most magnetic metals' net moments too large, a few by over half. A weak moment can be several times too large, and even a large one may not be real."], "caution": "Some of these results are doubtful; see the notes after them.", "values": {"magnetic_order": "ferromagnetic", "kind_of_order_is_decided_in_this_method": true, "net_moment_μB_per_formula_unit": 6.08, "magnetisation_T": 1.49, "site_moments_μB": {"Co1": 1.98, "Co2": 2.02, "Ir": 0.5}, "spin_polarisation_at_fermi_level_percent": -45, "with_spin_orbit": {"sizes_of_spin_moments_μB": {"Co": 2.01, "Ir": 0.44}, "net_spin_moment_μB_per_formula_unit": 6.02}, "without_it_on_the_same_k_points": {"sizes_of_spin_moments_μB": {"Co": 2.01, "Ir": 0.5}, "net_spin_moment_μB_per_formula_unit": 6.11}, "list_of_orders": [{"order": "parallel spins", "energy_meV_per_magnetic_atom": 0}, {"order": "spins opposed in none of the Co1–Co2 pairs at 2.45 Å, none at 3.57 Å and all of the Co2–Co2 pairs at 4.26 Å", "energy_meV_per_magnetic_atom": 13.8}, {"order": "spins opposed in half of the Co1–Co2 pairs at 2.45 Å, half at 3.57 Å and all of the Co2–Co2 pairs at 4.26 Å", "energy_meV_per_magnetic_atom": 152}, {"order": "spins opposed in all of the Co1–Co2 pairs at 2.45 Å, all at 3.57 Å and none of the Co2–Co2 pairs at 4.26 Å", "energy_meV_per_magnetic_atom": 281}]}, "structure": {"cell": {"a": 2.603, "c": 8.131}, "sites": [["Co", "1a", 0, 0, 0], ["Co", "2h", "1/3", "2/3", 0.2384], ["Ir", "1b", 0, 0, 0.5]], "relaxed_in": "r²SCAN", "starting_structure": "a calculated one from the Materials Project"}, "ground_state": {"method": "r²SCAN", "program": "dft", "energy_above_hull_meV_per_atom": 63}, "notes_on_the_results": {"notes": ["By their coarse meshes of k-points, the list's energies can be several meV off.", "The polarisation is averaged over about 0.1 eV, and is negative since it favours the minority spin.", "Another structure of this formula, one built by analogy with a form of Mn₃Ir, in space group P6_3/mmc, lies 47 meV per atom below the crystal.", "This is the lowest state found from 12 collinear starts. The list's distances and energies, per Co, are from rougher runs with fewer k-points, on the structure relaxed from parallel spins. With the two compared states relaxed and with the full k-points, the best other state lies 10.2 meV per Co higher. The list leaves out further states, from +253 up."]}}